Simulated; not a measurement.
{"formula": "BaSi7P10", "space_group": "P1", "property": "infrared spectrum", "method": {"name": "r²SCAN, from the harmonic vibrations at Γ and the Born charges", "program": "dft", "known_error": "In our tests of r²SCAN on 200 measured infrared and Raman lines of 41 crystals, half of the frequencies were within 1.6% and nine in ten within 7%, soft ones worst, but no intensity was compared with a measurement."}, "notes": ["By symmetry, the optical modes are 51A, seen in both Raman and infrared spectra.", "Only a few kinds of bond are examined in naming a mode's motion, so it may also stretch others.", "The lines are at their harmonic, transverse frequencies. Stability away from Γ wasn't calculated. Intensities are areas, averaged over directions and for a mole of the formula as it's written. A relative one has the largest as 100. Only the main shares of the kinetic energy are given."], "caution": "Some of these results are doubtful; see the notes after them.", "structure": {"cell": {"a": 6.218, "b": 8.157, "c": 8.203, "alpha": 106.8, "beta": 98.75, "gamma": 105.32}, "sites": [["Ba", "1a", -0.002, 0.0011, 0.0004], ["Si", "1a", 0.0407, 0.825, 0.4482], ["Si", "1a", 0.2354, 0.586, 0.0878], ["Si", "1a", 0.4145, 0.2986, 0.7394], ["Si", "1a", 0.4861, 0.6427, 0.5236], ["Si", "1a", 0.5692, 0.0114, 0.3634], ["Si", "1a", 0.6651, 0.3833, 0.1722], ["Si", "1a", 0.9463, 0.4645, 0.6196], ["P", "1a", 0.1008, 0.3566, 0.8182], ["P", "1a", 0.2087, 0.7265, 0.6459], ["P", "1a", 0.2784, 0.092, 0.4575], ["P", "1a", 0.3527, 0.4327, 0.2535], ["P", "1a", 0.4493, 0.8453, 0.0837], ["P", "1a", 0.5436, 0.1678, 0.9136], ["P", "1a", 0.6659, 0.554, 0.7262], ["P", "1a", 0.7554, 0.9069, 0.5576], ["P", "1a", 0.8352, 0.255, 0.3486], ["P", "1a", 0.9178, 0.6393, 0.1659]], "relaxed_in": "r²SCAN", "starting_structure": "a calculated one from the Open Quantum Materials Database"}, "values": {"infrared_active_lines": 51, "strongest_line_cm-1": 503, "its_intensity_km_per_mol": 1029, "total_intensity_km_per_mol": 7073, "highest_polar_longitudinal_frequency_cm-1": 535, "lines": [{"frequency_cm-1": 64, "symmetry": "A", "relative_intensity": 5, "raman_active": true, "kinetic_energy": "Ba 75%"}, {"frequency_cm-1": 69, "symmetry": "A", "relative_intensity": 7, "raman_active": true, "kinetic_energy": "Ba 76%"}, {"frequency_cm-1": 73, "symmetry": "A", "relative_intensity": 7, "raman_active": true, "kinetic_energy": "Ba 76%"}, {"frequency_cm-1": 122, "symmetry": "A", "relative_intensity": 0, "raman_active": true, "kinetic_energy": "P 72%, Si 27%"}, {"frequency_cm-1": 132, "symmetry": "A", "relative_intensity": 2, "raman_active": true, "kinetic_energy": "P 64%, Si 35%"}, {"frequency_cm-1": 139, "symmetry": "A", "relative_intensity": 0, "raman_active": true, "kinetic_energy": "P 62%, Si 38%"}, {"frequency_cm-1": 146, "symmetry": "A", "relative_intensity": 0, "raman_active": true, "kinetic_energy": "P 63%, Si 37%"}, {"frequency_cm-1": 149, "symmetry": "A", "relative_intensity": 6, "raman_active": true, "kinetic_energy": "P 75%, Si 22%"}, {"frequency_cm-1": 158, "symmetry": "A", "relative_intensity": 0, "raman_active": true, "kinetic_energy": "P 64%, Si 36%"}, {"frequency_cm-1": 161, "symmetry": "A", "relative_intensity": 3, "raman_active": true, "kinetic_energy": "P 69%, Si 30%"}, {"frequency_cm-1": 170, "symmetry": "A", "relative_intensity": 2, "raman_active": true, "kinetic_energy": "P 67%, Si 33%"}, {"frequency_cm-1": 178, "symmetry": "A", "relative_intensity": 1, "raman_active": true, "kinetic_energy": "P 69%, Si 30%"}, {"frequency_cm-1": 179, "symmetry": "A", "relative_intensity": 2, "raman_active": true, "kinetic_energy": "P 65%, Si 35%"}, {"frequency_cm-1": 190, "symmetry": "A", "relative_intensity": 2, "raman_active": true, "kinetic_energy": "P 68%, Si 31%"}, {"frequency_cm-1": 196, "symmetry": "A", "relative_intensity": 3, "raman_active": true, "kinetic_energy": "P 58%, Si 42%"}, {"frequency_cm-1": 199, "symmetry": "A", "relative_intensity": 1, "raman_active": true, "kinetic_energy": "P 58%, Si 42%"}, {"frequency_cm-1": 207, "symmetry": "A", "relative_intensity": 1, "raman_active": true, "kinetic_energy": "P 60%, Si 40%"}, {"frequency_cm-1": 209, "symmetry": "A", "relative_intensity": 5, "raman_active": true, "kinetic_energy": "P 63%, Si 36%"}, {"frequency_cm-1": 220, "symmetry": "A", "relative_intensity": 9, "raman_active": true, "kinetic_energy": "P 63%, Si 36%"}, {"frequency_cm-1": 223, "symmetry": "A", "relative_intensity": 2, "raman_active": true, "kinetic_energy": "P 70%, Si 30%"}, {"frequency_cm-1": 234, "symmetry": "A", "relative_intensity": 0, "raman_active": true, "kinetic_energy": "P 70%, Si 30%"}, {"frequency_cm-1": 246, "symmetry": "A", "relative_intensity": 2, "raman_active": true, "kinetic_energy": "P 67%, Si 33%"}, {"frequency_cm-1": 252, "symmetry": "A", "relative_intensity": 3, "raman_active": true, "kinetic_energy": "P 67%, Si 33%"}, {"frequency_cm-1": 291, "symmetry": "A", "relative_intensity": 0, "raman_active": true, "kinetic_energy": "P 88%"}, {"frequency_cm-1": 315, "symmetry": "A", "relative_intensity": 1, "raman_active": true, "kinetic_energy": "P 80%, Si 20%"}, {"frequency_cm-1": 320, "symmetry": "A", "relative_intensity": 0, "raman_active": true, "kinetic_energy": "P 82%, Si 18%"}, {"frequency_cm-1": 337, "symmetry": "A", "relative_intensity": 2, "raman_active": true, "kinetic_energy": "P 88%"}, {"frequency_cm-1": 340, "symmetry": "A", "relative_intensity": 0, "raman_active": true, "kinetic_energy": "P 87%"}, {"frequency_cm-1": 352, "symmetry": "A", "relative_intensity": 2, "raman_active": true, "kinetic_energy": "P 91%"}, {"frequency_cm-1": 356, "symmetry": "A", "relative_intensity": 2, "raman_active": true, "kinetic_energy": "P 90%"}, {"frequency_cm-1": 412, "symmetry": "A", "relative_intensity": 1, "raman_active": true, "kinetic_energy": "Si 68%, P 32%", "motion": "stretches Si–P"}, {"frequency_cm-1": 420, "symmetry": "A", "relative_intensity": 4, "raman_active": true, "kinetic_energy": "Si 75%, P 25%", "motion": "stretches Si–P"}, {"frequency_cm-1": 428, "symmetry": "A", "relative_intensity": 15, "raman_active": true, "kinetic_energy": "Si 56%, P 44%", "motion": "stretches Si–P"}, {"frequency_cm-1": 434, "symmetry": "A", "relative_intensity": 22, "raman_active": true, "kinetic_energy": "P 50%, Si 50%", "motion": "stretches Si–P"}, {"frequency_cm-1": 437, "symmetry": "A", "relative_intensity": 8, "raman_active": true, "kinetic_energy": "Si 57%, P 43%", "motion": "stretches Si–P"}, {"frequency_cm-1": 441, "symmetry": "A", "relative_intensity": 14, "raman_active": true, "kinetic_energy": "Si 54%, P 46%", "motion": "stretches Si–P"}, {"frequency_cm-1": 451, "symmetry": "A", "relative_intensity": 3, "raman_active": true, "kinetic_energy": "Si 52%, P 48%", "motion": "stretches Si–P"}, {"frequency_cm-1": 454, "symmetry": "A", "relative_intensity": 10, "raman_active": true, "kinetic_energy": "P 50%, Si 50%", "motion": "stretches Si–P"}, {"frequency_cm-1": 458, "symmetry": "A", "relative_intensity": 8, "raman_active": true, "kinetic_energy": "P 51%, Si 49%", "motion": "stretches Si–P"}, {"frequency_cm-1": 463, "symmetry": "A", "relative_intensity": 10, "raman_active": true, "kinetic_energy": "Si 54%, P 46%", "motion": "stretches Si–P"}, {"frequency_cm-1": 469, "symmetry": "A", "relative_intensity": 39, "raman_active": true, "kinetic_energy": "Si 56%, P 44%", "motion": "stretches Si–P"}, {"frequency_cm-1": 470, "symmetry": "A", "relative_intensity": 15, "raman_active": true, "kinetic_energy": "Si 55%, P 45%", "motion": "stretches Si–P"}, {"frequency_cm-1": 477, "symmetry": "A", "relative_intensity": 86, "raman_active": true, "kinetic_energy": "Si 54%, P 46%", "motion": "stretches Si–P"}, {"frequency_cm-1": 484, "symmetry": "A", "relative_intensity": 45, "raman_active": true, "kinetic_energy": "Si 54%, P 46%", "motion": "stretches Si–P"}, {"frequency_cm-1": 487, "symmetry": "A", "relative_intensity": 45, "raman_active": true, "kinetic_energy": "Si 60%, P 40%", "motion": "stretches Si–P"}, {"frequency_cm-1": 493, "symmetry": "A", "relative_intensity": 20, "raman_active": true, "kinetic_energy": "Si 57%, P 43%", "motion": "stretches Si–P"}, {"frequency_cm-1": 503, "symmetry": "A", "relative_intensity": 100, "raman_active": true, "kinetic_energy": "Si 59%, P 41%", "motion": "stretches Si–P"}, {"frequency_cm-1": 505, "symmetry": "A", "relative_intensity": 31, "raman_active": true, "kinetic_energy": "Si 60%, P 40%", "motion": "stretches Si–P"}, {"frequency_cm-1": 513, "symmetry": "A", "relative_intensity": 59, "raman_active": true, "kinetic_energy": "Si 61%, P 39%", "motion": "stretches Si–P"}, {"frequency_cm-1": 515, "symmetry": "A", "relative_intensity": 28, "raman_active": true, "kinetic_energy": "Si 62%, P 38%", "motion": "stretches Si–P"}, {"frequency_cm-1": 521, "symmetry": "A", "relative_intensity": 53, "raman_active": true, "kinetic_energy": "Si 64%, P 36%", "motion": "stretches Si–P"}]}, "ground_state": {"method": "r²SCAN", "program": "dft", "energy_above_hull_meV_per_atom": 0, "magnetic_order": "none"}, "notes_on_the_results": {"notes": ["The second strongest line, at 477 cm⁻¹, is 86% as strong as the strongest, so a small error could make them change places.", "The Born charges, as means over directions and each element's atoms, are 3.27 for Ba, 2.13 for Si and −1.82 for P. A line's dipole needn't follow from the mean Born charges, since their principal values run from 1.50 to 2.74 for Si and from −3.05 to −1.10 for P.", "The remaining notes are on the crystal's structure and ground state.", "At its size, the gap in r²SCAN is typically 20 to 40% too narrow, by our tests, and can be under half the real one."]}, "run_times": {"this_property": ["r²SCAN DFPT Γ-point phonons, permittivity and Born charges with their ground state (18 atoms, 80 k-points, further k-points of its own for the field's response): 3.5 min on 16 vCPUs (AMD EPYC)."]}}